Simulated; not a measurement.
{"formula": "SbI3", "space_group": "R-3", "property": "electric field gradients and quadrupole couplings", "method": {"name": "r²SCAN+rVV10", "program": "dft", "known_error": "In our tests on 74 crystals, 83 quadrupole couplings of various elements lay typically 10% from the measured ones, and within 25% four times in five, though small ones can be far off."}, "notes": ["The gradients are for atoms at rest. Vzz is the tensor's principal value of largest size. A coupling is the size of eQVzz/h, for the isotope's tabulated quadrupole moment Q (Stone, IAEA, INDC(NDS)-0833, 2021).", "Spin–orbit coupling is left out, which can move the gradients at and beside Sb and I. In our tests it moved some heavy elements' by next to nothing, and Bi's in Bi₂Se₃ by over half.", "The remaining notes are on the crystal's structure and ground state.", "The gap of a halide in r²SCAN+rVV10 is typically 25 to 35% too narrow, by our tests.", "With spin–orbit coupling a gap in r²SCAN+rVV10 is usually too narrow, so it needn't be nearer the real one than the gap without."], "values": {"sites": {"Sb": {"Vzz_1e21_V_per_m2": 0.36, "asymmetry": 0.0, "isotope": "121Sb", "quadrupole_coupling_size_MHz": 4.68, "highest_NQR_line_MHz": 1.4}, "I": {"Vzz_1e21_V_per_m2": -43.5, "asymmetry": 0.23, "Vzz_axis": "at 89° to its shortest bond (to Sb)", "isotope": "127I", "quadrupole_coupling_size_MHz": 723, "highest_NQR_line_MHz": 215}}}, "structure": {"cell": {"a": 7.424, "c": 20.703}, "sites": [["Sb", "6c", 0, 0, 0.1683], ["I", "18f", 0.0058, 0.3366, 0.919]], "relaxed_in": "r²SCAN+rVV10", "starting_structure": "a measured one from the Crystallography Open Database"}, "ground_state": {"method": "r²SCAN+rVV10", "program": "dft", "energy_above_hull_meV_per_atom": 0, "magnetic_order": "none"}, "notes_on_the_results": {"notes": ["By Löwdin's projections, I's p orbital along the axis of Vzz holds 1.95 electrons, and the two across it 1.63 each on average. These counts move charge from anions to cations, so they compare only between sites with like neighbours, and to about 0.03 electron. In our tests such counts followed large changes of a gradient, but not always those of about 10%."]}, "run_times": {"this_property": ["r²SCAN+rVV10 single point with electric field gradients (8 atoms, 5×5×5 k-mesh): 21 s on 4 vCPUs (AMD EPYC).", "r²SCAN+rVV10 single point (8 atoms, 5×5×5 k-mesh): 29 s on 4 vCPUs (AMD EPYC).", "Together these used 3.3 vCPU-minutes."]}}